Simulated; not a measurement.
{"formula": "WNiIr2", "space_group": "Pmmm", "property": "Mössbauer parameters", "of": {"nucleus": "193Ir"}, "method": {"name": "r²SCAN", "program": "dft", "known_error": "These runs use the DFT code's usual PAW data, as the ground state did."}, "notes": ["The hyperfine field rests on the calculated magnetic order, leaves out its orbital and dipolar parts, which can be as large, and isn't given as a value. It has hardly been tested at this nucleus, and may be several times off.", "Spin–orbit coupling is left out, which can move the gradients at and beside W and Ir. In our tests it moved some heavy elements' by next to nothing, and Bi's in Bi₂Se₃ by over half.", "The gradients are those of the magnetic state, whose order, uneven filling of the orbitals or slight distortion can give a site a gradient or an asymmetry that the structure's symmetry forbids."], "caution": "The crystal's structure or ground state is in some doubt; see the notes after the results.", "structure": {"cell": {"a": 2.738, "b": 3.691, "c": 5.438}, "sites": [["W", "1a", 0, 0, 0], ["Ni", "1c", 0, 0, 0.5], ["Ir", "2t", 0.5, 0.5, 0.2607]], "relaxed_in": "r²SCAN", "starting_structure": "a calculated one from the Alexandria database"}, "values": {"sites": {"Ir": {"isomer_shift_mm_per_s": 0.79, "quadrupole_splitting_mm_per_s": 0.81, "Vzz_1e21_V_per_m2": 5.14, "asymmetry": 0.34, "Vzz_axis": "along b", "contact_hyperfine_field_T": null}}}, "ground_state": {"method": "r²SCAN", "program": "dft", "energy_above_hull_meV_per_atom": 101, "magnetic_order": "ferromagnetic", "kind_of_order_is_decided_in_this_method": false}, "notes_on_the_results": {"notes": ["The parameters are for atoms at rest. Velocities are for the γ ray of 73 keV. The splitting has the sign of eQVzz, for the ground level's tabulated quadrupole moment Q of +751 mb (Stone, IAEA, INDC(NDS)-0833, 2021).", "At Ir the calculation gives a contact hyperfine field of +1.4 T, counted as positive along the crystal's net spin moment.", "By Löwdin's projections in the DFT code, Ir's d orbitals hold 7.93 electrons, and dxy + dx²−y² − (dxz + dyz)/2 − dz² is −0.05, with z along the axis of Vzz. These counts move charge from anions to cations, so they compare only between sites with like neighbours, and to about 0.03 electron. A positive imbalance makes Vzz more positive, but uneven p orbitals, which aren't counted, often outweigh it.", "The isomer shift is against Ir metal, from the density at the nucleus by a straight line that is fitted to the measured shifts of 7 sites. So few sites make the known error itself unsure, and five of them are complex ions, which we calculated in salts of our own choice.", "The remaining notes are on the crystal's structure and ground state.", "The crystal lies 101 meV per atom above another structure of this formula, one from our own calculations in space group Pmmn.", "The magnetic order is undecided, since the lowest states are too close to rank with confidence. DFT often gives a metal weak moments that the real one lacks, so this one's may not be real.", "Spin–orbit coupling takes the ground state's largest spin moment from 0.36 to 0.17 μB."]}, "run_times": {"this_property": ["r²SCAN single point with electric field gradients (4 atoms, 17,864 k-points, spin-polarised): 54 s on 16 vCPUs (AMD EPYC).", "r²SCAN single point with electric field gradients on a coarser k-mesh as a check (4 atoms, 7,040 k-points, spin-polarised): 75 s on 16 vCPUs (Intel Xeon).", "r²SCAN single point (4 atoms, 3,900 k-points, spin-polarised): 66 s on 16 vCPUs (Intel Xeon).", "Together these used 52 vCPU-minutes."]}}